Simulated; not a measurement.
{"formula": "La3BeScS7", "space_group": "P6_3", "property": "band gap under pressure", "method": {"name": "r²SCAN, from cells of slightly less and more volume with the shape and atoms relaxed, at 0 K", "program": "dft", "known_error": "In our tests of r²SCAN on nine mostly stiff crystals without moments, the gap's dE/d ln V was on average 1.0 eV from the measured one and its dE/dP 7 meV per GPa, though a soft crystal's error per GPa can be many times that."}, "notes": ["The remaining notes are on the crystal's structure and ground state.", "The gap in r²SCAN is typically 20 to 30% too narrow, by our tests."], "values": {"gap_slope_with_pressure_meV_per_GPa": -81.2, "gap_slope_with_log_volume_eV": 4.62, "least_direct_gap_slope_with_log_volume_eV": 4.75, "hydrostatic_bulk_modulus_GPa": 56.8}, "structure": {"cell": {"a": 10.244, "c": 6.107}, "sites": [["La", "6c", 0.1398, 0.3942, 0], ["Be", "2b", "1/3", "2/3", 0.4121], ["Sc", "2a", 0, 0, 0.2916], ["S", "2b", "1/3", "2/3", 0.7605], ["S", "6c", 0.082, 0.2292, 0.5438], ["S", "6c", 0.1141, 0.5938, 0.2819]], "relaxed_in": "r²SCAN", "starting_structure": "a calculated one from the Materials Project"}, "ground_state": {"method": "r²SCAN", "program": "dft", "energy_above_hull_meV_per_atom": 59, "band_gap_eV": 1.34, "magnetic_order": "none"}, "notes_on_the_results": {"notes": ["With 2% less and more volume (steps of 0.02 in ln V), and the shape and atoms relaxed, the pressure changes by +1.20 and −1.08 GPa, which is a bulk modulus of 56.8 GPa. Each 1% of volume changes a by 0.29% and c by 0.41%.", "The r²SCAN gap changes by −95 meV when squeezed and by +90 meV when stretched, so dE/d ln V is 4.62 eV and dE/dP is −81.2 meV per GPa.", "The least direct gap changes by −98 meV when squeezed and by +92 meV when stretched, so its dE/d ln V is 4.75 eV and its dE/dP is −83.6 meV per GPa."]}, "run_times": {"this_property": ["r²SCAN relaxation in a fixed cell, 5 runs (24 atoms, 96 k-points): from 20 s (1 step) to 50 s (5 steps) on 16 vCPUs (AMD EPYC), summing to 3.1 min.", "r²SCAN single point with band energies, 3 runs (24 atoms, 36 k-points, bands at 33 k-points): 25 to 31 s each on 16 vCPUs (AMD EPYC), summing to 81 s.", "Together these used 72 vCPU-minutes."]}}